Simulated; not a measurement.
{"material": "amorphous SnO₂ on monolayer MoS₂", "family": "amorphous insulators on monolayer channels", "design": {"channel": "MoS2", "host": "Sn", "guest": "Sn", "share": 0.3, "nitrogen": 0}, "what": "one periodic stack of amorphous SnO₂ and monolayer MoS₂, with two interfaces", "formula": "Mo12Sn40H8O84S24", "method": "A stack is periodic, with one perfect trigonal prismatic sheet of 12 formula units between the two faces of a film of the insulator. The film was melted and quenched alone by the learned potential PET-MAD, with every mass set to 25 u, and four hydrogens on each face, which extra anions balance (two H₂O in an oxide). Restraints kept it within 21 Å, the anions apart, and each hydrogen on an anion near its face. That potential, with D3's dispersion, laid the sheet on the film and set the stack's height. Then r²SCAN+rVV10 relaxed its atoms for up to about eight steps at Γ, and r²SCAN at one other k-point lined up the sheet and the film's middle by the potentials at their atoms. The insulator's edges are medians over 6 cells of the glass alone, which PET-MAD quenched and r²SCAN relaxed. They are from PBE0 with 1/ε∞ of exact exchange, in one snapshot of PET-MAD's zero-point and 300 K vibrations. The sheet is cut from the 2H crystal, as r²SCAN+rVV10 relaxes that. Its edges are the free sheet's in HSE06, each moved as spin–orbit coupling moves r²SCAN's. The code is our DFT code, but for the crystal, the spin–orbit shifts and the glass's ε∞, which are VASP's.", "check_against_measurements": {"summary": "This method failed its check, against 20 barriers for holes by photoemission on MoS₂ and WS₂ of one or more layers. A change of insulator was 1.31 eV off (root mean square), where 0.5 was allowed and predicting no change gives 1.28. The values were 1.0 eV off, and the worst, one each of TiO₂ and ZnO, 2.5 eV. Three changes of channel on silica were 0.95 eV off, against 0.57. Six conduction edges by internal photoemission were from 0.4 eV too low to 1.4 eV too high. These figures are from before hydrogen was tethered to the anions in the melt. The channel's gap, which the barrier for electrons subtracts, is unchecked, as are the density, the permittivity and the bonds.", "properties": {}}, "caveats": ["The barriers rest on the dipoles of the film's faces, which the potential and the assumed amount of hydrogen set, and the standard errors leave that out. The potential feels no long-range field, and nothing keeps a film unpolarised. So a stack's barriers are for the film's middle, between faces whose own can differ by 2 eV. An insulator that is grown on a sheet may meet it quite differently, and its screening of the sheet's gap isn't included.", "A stack has a gap if r²SCAN gives it over 0.3 eV at its one k-point. The others are averaged in, and the mean is unsound if they are the majority.", "By our own rule, a cell is partly crystallised if its cations' strongest Bragg peak is over half a perfect crystal's. Glassy ones have 0.15 to 0.4 of it, and some lie between.", "The hybrid's gaps of these glasses can miss those of real films by about 2 eV either way. Silica's is 9.9 eV against a measured 8.9 (Afanas'ev and Stesmans, 2000).", "The quick quench leaves defects in some films, such as molecules of water, or silicon with under four anions."], "this_stack": {"electron_barrier_ev": -2.065, "hole_barrier_ev": 2.866, "r2scan_gap_at_one_k_point_ev": 0.239}, "mean_of_all_stacks": {"electron_barrier_ev": -1.781, "hole_barrier_ev": 2.582, "percent_with_a_gap": 81.25}, "partly_crystallised": false, "strongest_bragg_peak_of_the_cations": 0.295, "closest_pair_across_without_hydrogen": {"atoms": "S–O", "angstrom": 2.83}, "hydrogens_on_no_anion": 0, "oxygens_with_two_or_more_hydrogens": 0, "quench_ps": 15.0, "structure_from_learned_potential": {"lattice_angstrom": [[11.0, 0.0, 0.0], [-5.5, 9.526, 0.0], [0.0, 0.0, 27.305]], "sites_fractional": [["Mo", 0.164, 0.6791, 0.0543], ["S", 0.8297, 0.3448, 0.9971], ["S", 0.8318, 0.3489, 0.1107], ["Mo", 0.3296, 0.0123, 0.0555], ["S", 0.9982, 0.6799, 0.9971], ["S", 0.9972, 0.6792, 0.1109], ["Mo", 0.1633, 0.1785, 0.0547], ["S", 0.8309, 0.8457, 0.9975], ["S", 0.8311, 0.8459, 0.1113], ["Mo", 0.3304, 0.5118, 0.0545], ["S", 0.9969, 0.1786, 0.9976], ["S", 0.9964, 0.1792, 0.1113], ["Mo", 0.4981, 0.8463, 0.0545], ["S", 0.1637, 0.5119, 0.9977], ["S", 0.1636, 0.5127, 0.1112], ["Mo", 0.4967, 0.3448, 0.055], ["S", 0.1643, 0.0129, 0.9979], ["S", 0.1621, 0.0123, 0.1119], ["Mo", 0.6653, 0.6789, 0.0545], ["S", 0.3301, 0.345, 0.9979], ["S", 0.3298, 0.3455, 0.1116], ["Mo", 0.8302, 0.0121, 0.0544], ["S", 0.4987, 0.679, 0.9981], ["S", 0.4981, 0.679, 0.1113], ["Mo", 0.6637, 0.1799, 0.055], ["S", 0.3316, 0.8471, 0.9979], ["S", 0.3307, 0.8452, 0.1117], ["Mo", 0.8313, 0.5127, 0.0537], ["S", 0.4952, 0.1777, 0.9991], ["S", 0.4971, 0.1794, 0.1125], ["Mo", 0.9975, 0.8459, 0.0544], ["S", 0.6632, 0.5111, 0.9974], ["S", 0.6654, 0.5125, 0.1112], ["Mo", 0.9966, 0.3457, 0.0543], ["S", 0.664, 0.0147, 0.9982], ["S", 0.6639, 0.0124, 0.1116], ["Sn", 0.3657, 0.478, 0.4822], ["O", 0.113, 0.9044, 0.8501], ["O", 0.7659, 0.1356, 0.8612], ["O", 0.1226, 0.0151, 0.3869], ["O", 0.6366, 0.5197, 0.5054], ["O", 0.9069, 0.4532, 0.7501], ["O", 0.4085, 0.9308, 0.5042], ["O", 0.3338, 0.6353, 0.9043], ["O", 0.2055, 0.8124, 0.3431], ["O", 0.1719, 0.0099, 0.6377], ["O", 0.9127, 0.1265, 0.722], ["O", 0.8928, 0.0595, 0.6274], ["O", 0.9609, 0.7476, 0.4126], ["O", 0.6293, 0.9972, 0.4529], ["O", 0.4897, 0.2596, 0.6229], ["Sn", 0.8694, 0.1465, 0.7979], ["O", 0.4437, 0.8846, 0.2943], ["O", 0.9706, 0.3371, 0.4003], ["Sn", 0.9507, 0.8615, 0.7908], ["O", 0.7462, 0.2027, 0.6657], ["Sn", 0.4442, 0.2694, 0.7683], ["O", 0.1561, 0.2901, 0.6509], ["Sn", 0.5091, 0.1029, 0.4555], ["O", 0.2205, 0.3047, 0.3398], ["Sn", 0.6368, 0.344, 0.3512], ["Sn", 0.8004, 0.9289, 0.6833], ["Sn", 0.8461, 0.3611, 0.5351], ["O", 0.5435, 0.7245, 0.8113], ["O", 0.3854, 0.1912, 0.4531], ["Sn", 0.5959, 0.6232, 0.3748], ["Sn", 0.1755, 0.8704, 0.4111], ["Sn", 0.7701, 0.5116, 0.7658], ["O", 0.1965, 0.6849, 0.819], ["O", 0.1563, 0.7152, 0.4595], ["O", 0.5872, 0.5281, 0.5966], ["Sn", 0.3897, 0.0209, 0.3201], ["O", 0.591, 0.5099, 0.7461], ["O", 0.2852, 0.0533, 0.2683], ["Sn", 0.0872, 0.7613, 0.5222], ["Sn", 0.2287, 0.9278, 0.6936], ["O", 0.4097, 0.4112, 0.6715], ["Sn", 0.7847, 0.2635, 0.2744], ["O", 0.7274, 0.7425, 0.4344], ["O", 0.305, 0.6255, 0.6162], ["O", 0.2514, 0.5275, 0.7425], ["O", 0.0169, 0.5671, 0.558], ["Sn", 0.1279, 0.6296, 0.621], ["O", 0.6702, 0.1027, 0.7753], ["O", 0.7578, 0.8995, 0.531], ["Sn", 0.6005, 0.1539, 0.8404], ["O", 0.4295, 0.4621, 0.4156], ["O", 0.5684, 0.238, 0.7174], ["O", 0.1932, 0.2609, 0.4554], ["O", 0.5848, 0.2283, 0.9051], ["O", 0.0621, 0.4579, 0.6668], ["O", 0.5974, 0.174, 0.3054], ["Sn", 0.699, 0.6973, 0.5546], ["O", 0.7664, 0.766, 0.336], ["Sn", 0.4922, 0.7888, 0.8697], ["O", 0.9256, 0.2788, 0.5837], ["Sn", 0.8098, 0.1551, 0.4254], ["Sn", 0.2705, 0.8948, 0.8091], ["Sn", 0.2843, 0.2358, 0.3941], ["O", 0.4169, 0.9931, 0.6535], ["Sn", 0.6166, 0.5878, 0.6699], ["O", 0.834, 0.8097, 0.7278], ["O", 0.2065, 0.5078, 0.4919], ["O", 0.8942, 0.4814, 0.4718], ["O", 0.033, 0.3337, 0.8108], ["O", 0.4869, 0.6468, 0.701], ["Sn", 0.7981, 0.607, 0.4564], ["O", 0.6188, 0.9107, 0.6913], ["O", 0.6324, 0.2492, 0.5107], ["Sn", 0.2292, 0.1427, 0.5052], ["O", 0.2919, 0.1418, 0.72], ["O", 0.7522, 0.2036, 0.2062], ["O", 0.4768, 0.7091, 0.3714], ["Sn", 0.9512, 0.2491, 0.6594], ["Sn", 0.0947, 0.3771, 0.3379], ["O", 0.5101, 0.6734, 0.5165], ["Sn", 0.2891, 0.2102, 0.6518], ["O", 0.686, 0.495, 0.4], ["O", 0.0737, 0.0943, 0.5496], ["Sn", 0.901, 0.0966, 0.5542], ["O", 0.1213, 0.8782, 0.7581], ["O", 0.6718, 0.2221, 0.4063], ["O", 0.3543, 0.3702, 0.7968], ["O", 0.8866, 0.7222, 0.5218], ["O", 0.5703, 0.4827, 0.317], ["Sn", 0.0881, 0.5133, 0.7802], ["O", 0.8617, 0.6658, 0.8119], ["O", 0.6622, 0.8842, 0.9088], ["Sn", 0.5659, 0.0454, 0.7108], ["Sn", 0.4433, 0.5622, 0.7702], ["O", 0.22, 0.5465, 0.2886], ["O", 0.3704, 0.1284, 0.55], ["O", 0.114, 0.7263, 0.6779], ["Sn", 0.6784, 0.3345, 0.6558], ["O", 0.398, 0.1123, 0.8158], ["O", 0.1524, 0.9385, 0.4827], ["O", 0.2154, 0.8179, 0.5791], ["O", 0.3616, 0.3502, 0.5349], ["O", 0.9228, 0.0075, 0.8186], ["O", 0.5888, 0.9819, 0.5749], ["O", 0.4246, 0.2113, 0.3541], ["O", 0.8887, 0.0586, 0.3907], ["O", 0.8762, 0.2109, 0.4959], ["O", 0.8147, 0.4294, 0.3111], ["O", 0.9524, 0.2553, 0.2907], ["O", 0.6348, 0.3459, 0.8076], ["Sn", 0.0817, 0.5122, 0.4425], ["O", 0.4423, 0.9326, 0.8527], ["Sn", 0.3307, 0.7209, 0.3355], ["O", 0.1769, 0.5608, 0.3772], ["Sn", 0.2835, 0.4998, 0.6704], ["O", 0.3885, 0.9771, 0.4001], ["Sn", 0.8961, 0.8848, 0.3872], ["Sn", 0.5425, 0.3469, 0.553], ["O", 0.3722, 0.9215, 0.7429], ["O", 0.7411, 0.4022, 0.5863], ["O", 0.7624, 0.5263, 0.6835], ["O", 0.7386, 0.7688, 0.6305], ["Sn", 0.4114, 0.9884, 0.5802], ["Sn", 0.5615, 0.8757, 0.5126], ["H", 0.8308, 0.1951, 0.1951], ["H", 0.2687, 0.5283, 0.2629], ["H", 0.2278, 0.9656, 0.2517], ["H", 0.647, 0.5461, 0.296], ["H", 0.5272, 0.2706, 0.9005], ["H", 0.2506, 0.6164, 0.886], ["H", 0.7175, 0.9795, 0.8941], ["H", 0.1482, 0.9982, 0.8626]]}, "structure_after_r2scan": {"lattice_angstrom": [[11.0, 0.0, 0.0], [-5.5, 9.526, 0.0], [0.0, 0.0, 27.305]], "sites_fractional": [["Mo", 0.1434, 0.7621, 0.0536], ["S", 0.8095, 0.4282, 0.996], ["S", 0.8092, 0.4292, 0.1102], ["Mo", 0.31, 0.0955, 0.0539], ["S", 0.977, 0.7629, 0.9965], ["S", 0.9765, 0.7609, 0.1109], ["Mo", 0.1436, 0.262, 0.0543], ["S", 0.8116, 0.9292, 0.9975], ["S", 0.81, 0.9285, 0.1116], ["Mo", 0.3092, 0.5947, 0.0541], ["S", 0.9766, 0.2614, 0.9969], ["S", 0.9763, 0.2627, 0.1109], ["Mo", 0.4765, 0.9286, 0.0535], ["S", 0.1435, 0.5953, 0.9965], ["S", 0.1424, 0.5953, 0.1109], ["Mo", 0.4765, 0.4289, 0.0543], ["S", 0.1432, 0.0955, 0.9969], ["S", 0.1441, 0.0954, 0.1114], ["Mo", 0.6438, 0.7624, 0.054], ["S", 0.3095, 0.428, 0.9971], ["S", 0.31, 0.4288, 0.1115], ["Mo", 0.8095, 0.0947, 0.0542], ["S", 0.4759, 0.7607, 0.9972], ["S", 0.4764, 0.7622, 0.111], ["Mo", 0.6432, 0.2614, 0.0534], ["S", 0.31, 0.9292, 0.9963], ["S", 0.31, 0.9285, 0.1108], ["Mo", 0.8098, 0.5953, 0.0533], ["S", 0.4762, 0.2629, 0.9971], ["S", 0.4773, 0.2618, 0.1111], ["Mo", 0.9771, 0.9289, 0.0544], ["S", 0.6424, 0.5956, 0.9965], ["S", 0.6442, 0.5957, 0.1109], ["Mo", 0.9761, 0.429, 0.0535], ["S", 0.6443, 0.0945, 0.9965], ["S", 0.6415, 0.0942, 0.1106], ["Sn", 0.3701, 0.4547, 0.4829], ["O", 0.1117, 0.8728, 0.8488], ["O", 0.7685, 0.1157, 0.8608], ["O", 0.1321, 0.9927, 0.3878], ["O", 0.646, 0.4991, 0.5065], ["O", 0.9066, 0.4263, 0.7493], ["O", 0.4172, 0.9088, 0.5037], ["O", 0.332, 0.5931, 0.8975], ["O", 0.2131, 0.7857, 0.3447], ["O", 0.1768, 0.9854, 0.6361], ["O", 0.9127, 0.1, 0.7217], ["O", 0.8988, 0.0353, 0.6273], ["O", 0.9695, 0.7239, 0.4131], ["O", 0.6382, 0.9756, 0.4525], ["O", 0.4966, 0.2346, 0.6225], ["Sn", 0.868, 0.1192, 0.7979], ["O", 0.4595, 0.8675, 0.2981], ["O", 0.9787, 0.3164, 0.4006], ["Sn", 0.9514, 0.8346, 0.7905], ["O", 0.7512, 0.1786, 0.6655], ["Sn", 0.4458, 0.2417, 0.7679], ["O", 0.1606, 0.2645, 0.6512], ["Sn", 0.5184, 0.0826, 0.4559], ["O", 0.2231, 0.2759, 0.3402], ["Sn", 0.6477, 0.3273, 0.3525], ["Sn", 0.8024, 0.9043, 0.6829], ["Sn", 0.8529, 0.3387, 0.5358], ["O", 0.5486, 0.7009, 0.811], ["O", 0.3926, 0.1683, 0.4534], ["Sn", 0.6056, 0.6037, 0.3769], ["Sn", 0.1843, 0.8475, 0.4117], ["Sn", 0.7703, 0.4824, 0.7675], ["O", 0.1921, 0.6568, 0.8167], ["O", 0.1641, 0.692, 0.4602], ["O", 0.591, 0.5052, 0.597], ["Sn", 0.4069, 0.0053, 0.3217], ["O", 0.5946, 0.4834, 0.7468], ["O", 0.2892, 0.0272, 0.273], ["Sn", 0.0966, 0.7396, 0.5231], ["Sn", 0.2315, 0.9027, 0.6925], ["O", 0.4161, 0.3853, 0.6715], ["Sn", 0.8022, 0.2648, 0.2734], ["O", 0.7382, 0.7233, 0.4363], ["O", 0.3104, 0.5965, 0.6161], ["O", 0.2562, 0.501, 0.7427], ["O", 0.0238, 0.5438, 0.5581], ["Sn", 0.1355, 0.6041, 0.6209], ["O", 0.6684, 0.072, 0.7753], ["O", 0.7649, 0.8759, 0.531], ["Sn", 0.5961, 0.1223, 0.8413], ["O", 0.4352, 0.4418, 0.416], ["O", 0.5711, 0.2119, 0.7172], ["O", 0.2008, 0.239, 0.4556], ["O", 0.5609, 0.1806, 0.9057], ["O", 0.0672, 0.4335, 0.6679], ["O", 0.6118, 0.1629, 0.3035], ["Sn", 0.707, 0.6751, 0.5557], ["O", 0.776, 0.7454, 0.3378], ["Sn", 0.4927, 0.7599, 0.8704], ["O", 0.9334, 0.2568, 0.584], ["Sn", 0.8179, 0.1339, 0.4252], ["Sn", 0.2699, 0.8664, 0.8078], ["Sn", 0.2931, 0.2143, 0.3947], ["O", 0.421, 0.9674, 0.6527], ["Sn", 0.6233, 0.5645, 0.6706], ["O", 0.8335, 0.783, 0.7273], ["O", 0.2096, 0.4814, 0.494], ["O", 0.9013, 0.4588, 0.4723], ["O", 0.0344, 0.3055, 0.8082], ["O", 0.4922, 0.6215, 0.7014], ["Sn", 0.8078, 0.5861, 0.4579], ["O", 0.6198, 0.8857, 0.6875], ["O", 0.6396, 0.2281, 0.511], ["Sn", 0.236, 0.1199, 0.5054], ["O", 0.2948, 0.1159, 0.7187], ["O", 0.7853, 0.256, 0.203], ["O", 0.4923, 0.6961, 0.3743], ["Sn", 0.9557, 0.2244, 0.6598], ["Sn", 0.1057, 0.3577, 0.3385], ["O", 0.5158, 0.6507, 0.5167], ["Sn", 0.2941, 0.1854, 0.6509], ["O", 0.6901, 0.4726, 0.4028], ["O", 0.0788, 0.0725, 0.5487], ["Sn", 0.9056, 0.0736, 0.5546], ["O", 0.1209, 0.8525, 0.7565], ["O", 0.68, 0.2011, 0.4063], ["O", 0.3561, 0.3428, 0.7958], ["O", 0.8964, 0.7011, 0.5234], ["O", 0.5788, 0.4641, 0.3186], ["Sn", 0.0895, 0.4854, 0.7782], ["O", 0.8596, 0.6395, 0.8122], ["O", 0.6637, 0.8629, 0.9076], ["Sn", 0.567, 0.0181, 0.7106], ["Sn", 0.4485, 0.5368, 0.7712], ["O", 0.2346, 0.5302, 0.291], ["O", 0.3766, 0.1054, 0.5499], ["O", 0.1155, 0.7019, 0.6761], ["Sn", 0.6841, 0.3107, 0.6564], ["O", 0.3965, 0.082, 0.8137], ["O", 0.1606, 0.9158, 0.4831], ["O", 0.2276, 0.7931, 0.5788], ["O", 0.3693, 0.3273, 0.535], ["O", 0.9196, 0.9785, 0.8176], ["O", 0.6004, 0.9637, 0.5736], ["O", 0.4372, 0.1928, 0.3556], ["O", 0.902, 0.0381, 0.3933], ["O", 0.8818, 0.1882, 0.496], ["O", 0.8298, 0.4202, 0.3158], ["O", 0.9612, 0.2427, 0.2911], ["O", 0.635, 0.3162, 0.8084], ["Sn", 0.0891, 0.4891, 0.4435], ["O", 0.4405, 0.9007, 0.8507], ["Sn", 0.3426, 0.7022, 0.3384], ["O", 0.1952, 0.5372, 0.3803], ["Sn", 0.2895, 0.4736, 0.6711], ["O", 0.3979, 0.9557, 0.4005], ["Sn", 0.9061, 0.8632, 0.3887], ["Sn", 0.5502, 0.3259, 0.5536], ["O", 0.3719, 0.8921, 0.7415], ["O", 0.7486, 0.3804, 0.5868], ["O", 0.7666, 0.5018, 0.6838], ["O", 0.745, 0.745, 0.6303], ["Sn", 0.4213, 0.9677, 0.5798], ["Sn", 0.57, 0.8534, 0.5118], ["H", 0.8647, 0.2549, 0.188], ["H", 0.2749, 0.5172, 0.2615], ["H", 0.2158, 0.9358, 0.2627], ["H", 0.6511, 0.5267, 0.2959], ["H", 0.5144, 0.234, 0.9002], ["H", 0.2491, 0.5873, 0.8825], ["H", 0.7172, 0.9585, 0.8933], ["H", 0.1433, 0.9587, 0.8671]]}, "definitions": "The barrier for holes is the channel's valence edge less the insulator's, and that for electrons is the insulator's conduction edge less the channel's. By our own rule, the glass's valence edge passes over one filled level for every 20 anions, which in oxides usually puts it 0.2 to 0.7 eV under the highest, and with nitrogen can put it further. Its conduction edge passes over up to as many empty levels that are spread over fewer than ten atoms.", "run_times": ["r²SCAN and HSE06 on the channel in our DFT code, 2 runs (3 to 12 atoms): 8 to 30 s each on 16 vCPUs (AMD EPYC, Intel Xeon).", "melt, quench and vibrations of the glass with PET-MAD, 6 runs (111 atoms): 838 to 2,584 s each on 4 vCPUs (AMD EPYC, Intel Xeon).", "r²SCAN relaxation of the glass in our DFT code, 6 runs (111 atoms): 96 to 337 s each on 16 vCPUs (AMD EPYC).", "levels of the glass in our DFT code, once with HSE06 and twice with dielectric-dependent PBE0, 6 runs (111 atoms): 281 to 1,157 s each on 16 vCPUs (AMD EPYC, Intel Xeon).", "melt and quench of the film with PET-MAD, 16 runs (132 atoms): 1,699 to 2,839 s each on 4 vCPUs (AMD EPYC).", "relaxation of the sheet on the film with PET-MAD and D3, 16 runs (168 atoms): 515 to 699 s each on 4 vCPUs (AMD EPYC).", "r²SCAN+rVV10 relaxation of the stack in our DFT code, 16 runs (168 atoms): 71 to 121 s each on 16 vCPUs (AMD EPYC, Intel Xeon)."]}